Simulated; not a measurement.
{"formula": "Sr2FePt4Ge3", "space_group": "P-4m2", "property": "magnetic ground state among collinear orders", "method": {"name": "r²SCAN", "program": "dft", "known_error": "On metals of V to Ni other than oxides and halides in our tests, it told rightly whether a magnet has a net moment or is an antiferromagnet in 82 of 96, made strong magnets' net moments 14% too large on average, and gave moments to 13 of 22 that have no magnetic order. Its competing phases and elements may have used any of our builds. Put on one zero, their energies agreed within 0.13 meV per atom in nine of ten, but about one magnetic run in fifty ended in another state."}, "notes": ["The moments are spins alone, and a site's is that within a sphere whose radius is about 0.4 of its atom's shortest bond.", "A label such as Pt3 counts that element's sites, in the structure's order.", "The values with spin–orbit coupling rest on a further run, with no atom moved and the spins started along c. All the others leave it out.", "r²SCAN puts the magnetic metals Cr, Fe and Co too low in energy beside many of their compounds, so one that has been made can seem unstable, most of all where that element is among its competing phases.", "Plain r²SCAN's moments in the antiferromagnetic metals that we tested were about right where the measured ones are large, but 1 to 2 μB too high where those are about 2 μB or less. Plain r²SCAN also gives moments, small or large, to many metals that have no magnetic order."], "caution": "Some of these results are doubtful; see the notes after them.", "values": {"magnetic_order": "antiferromagnetic", "kind_of_order_is_decided_in_this_method": false, "net_moment_μB_per_formula_unit": 0.0, "site_moments_μB": {"Fe": [3.25, -3.25], "Pt3": [0.16, -0.16, 0.0]}, "with_spin_orbit": {"sizes_of_spin_moments_μB": {"Fe": 3.24, "Pt": {"from": 0.0, "to": 0.16}}}, "without_it_on_the_same_k_points": {"sizes_of_spin_moments_μB": {"Fe": 3.24, "Pt": {"from": 0.0, "to": 0.17}}}, "list_of_orders": [{"order": "parallel spins", "energy_meV_per_magnetic_atom": 0}, {"order": "the ground state's order (spins opposed in half of the Fe–Fe pairs at 4.39 Å and all at 10.09 Å)", "energy_meV_per_magnetic_atom": 2.7}, {"order": "spins opposed in none of the Fe–Fe pairs at 4.39 Å and all at 10.09 Å", "energy_meV_per_magnetic_atom": 25}, {"order": "spins opposed in 1/4 of the Fe–Fe pairs at 4.39 Å and none at 10.09 Å", "energy_meV_per_magnetic_atom": 51}, {"order": "spins opposed in all of the Fe–Fe pairs at 4.39 Å and none at 10.09 Å", "energy_meV_per_magnetic_atom": 141}]}, "structure": {"cell": {"a": 4.366, "c": 10.194}, "sites": [["Sr", "2g", 0, 0.5, 0.248], ["Fe", "1a", 0, 0, 0], ["Pt", "1c", 0.5, 0.5, 0.5], ["Pt", "1d", 0, 0, 0.5], ["Pt", "2g", 0, 0.5, 0.8742], ["Ge", "1b", 0.5, 0.5, 0], ["Ge", "2g", 0, 0.5, 0.6289]], "relaxed_in": "r²SCAN", "starting_structure": "a calculated one from the Alexandria database"}, "ground_state": {"method": "r²SCAN", "program": "dft", "energy_above_hull_meV_per_atom": 42}, "notes_on_the_results": {"notes": ["By their coarse meshes of k-points, the list's energies can be several meV off.", "The magnetic order is undecided, since the lowest states are too close to rank with confidence. One of them has a net moment of 3.1 μB per formula unit, and the values are for another. Spins are opposed in half of the Fe–Fe pairs at 4.37 Å and in all at 6.18 Å. The spins form alternating (101) layers, 4.0 Å apart.", "This is the lowest state found from eight collinear starts. The list's distances and energies, per Fe, are from rougher runs with fewer k-points, on the structure relaxed from parallel spins. With the two compared states relaxed and with the full k-points, this state lies 1.3 meV per Fe below parallel spins. The list leaves out further states, from +64 up."]}}